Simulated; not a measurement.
{"formula": "Rh2O3", "space_group": "Pbcn", "property": "point defect", "of": {"defect": "interstitial Li"}, "method": {"name": "HSE06 supercell at one k-point, with the atoms held where r²SCAN left them after a search in PBEsol, and corrected for its size", "program": "VASP 6.6.1, with our DFT code for the band gap and the permittivities, and pydefect 0.10.1 for the correction"}, "notes": ["Charges from +1 to −1 were calculated, in a supercell of 80 atoms whose images lie 10.4 Å apart. There, at one mean-value k-point, away from Γ, VASP relaxed nine defect structures with PBEsol, and then, with r²SCAN, the best at each charge that the defect held. A relaxation stops, often at its first step in the second functional, once it is predicted to gain under 4 meV more in the first or 8 meV in the second, and that gain is counted. One that runs out of steps may have up to 50 meV left. The size correction (after Kumagai and Oba) uses a static permittivity of 15.7 to 18.1 by axis.", "Only its likeliest places were calculated, so a lower one may have been missed. Only the nearest neighbours are listed, so longer bonds may be left out.", "In such a compound of Rh, HSE06's gap may be too wide as well as too narrow, and the levels' depths err with it.", "The remaining notes are on the crystal's structure and ground state.", "The measured crystal that matches it was made under high pressure, and may be only metastable at normal pressure."], "caution": "Some of these results are doubtful; see the notes after them.", "values": {"host_band_gap_eV": 2.54, "stable_charges": [1, 0], "transition_levels": [{"charges": "+1/0", "above_valence_band_eV": null, "below_conduction_band_eV": null}]}, "structure": {"cell": {"a": 7.265, "b": 5.183, "c": 5.389}, "sites": [["Rh", "8d", 0.1063, 0.2497, 0.0308], ["O", "4c", 0, 0.5511, 0.25], ["O", "8d", 0.1512, 0.1062, 0.3872]], "relaxed_in": "r²SCAN", "starting_structure": "a measured one from the Crystallography Open Database"}, "ground_state": {"method": "r²SCAN", "program": "our DFT code", "energy_above_hull_meV_per_atom": 0, "magnetic_order": "none"}, "notes_on_the_results": {"notes": ["VASP then ran HSE06 on two of the defect's structures and on the perfect cell, with the atoms held. Those are the states that were stable in r²SCAN or might become so, and the hybrid hasn't tested any other charge. The valence-band top is the perfect cell's highest level, moved by r²SCAN's step from its k-point to the true top, and the gap of 2.5 eV is HSE06's by our DFT code.", "A carrier that is widely spread in r²SCAN isn't shown to be localised in the hybrid. In so small a cell its exchange with itself and the size correction then make its level too deep, so that isn't settled.", "As the Fermi level rises through the gap, the defect's charge goes from +1 to 0. (+1/0) isn't settled, and came out 2.27 eV above the valence-band top and 0.27 eV below the conduction-band bottom. No negative state was found to be stable in the gap.", "Counting from the valence-band top, the study from r²SCAN's energies, in the same gap, has (+1/0) shallow, about 0.062 eV from the conduction-band bottom by a hydrogen-like model.", "At a charge of +1, it has 4 O at 1.76 to 2.12 Å and 2 Rh at 2.10 to 2.13 Å. At a charge of 0, with one unpaired electron and 36% of the atoms' spin on one Rh, it has 4 O at 1.76 to 2.13 Å and 2 Rh at 2.09 to 2.14 Å.", "At a charge of 0, HSE06 leaves a force of 0.8 eV/Å, net of any in the perfect cell, on an atom, so that state might gain up to some tenths of an eV by relaxing.", "The remaining notes are on the crystal's structure and ground state.", "In our tests on compounds of Rh, Ir, Pd, Pt or Au with oxygen or a halogen, so narrow a gap in r²SCAN was typically 45 to 65% narrower than HSE06's, which may itself be too wide."], "on_the_method": {"known_error": "This sort of defect wasn't checked systematically, but donors' levels deeper than 0.1 eV were 0.3 eV from measured ones on average, and anion vacancies' 0.5 eV."}}, "run_times": {"this_property": ["Our DFT code, r²SCAN single point (20 atoms, 54 k-points): 7 s on 4 vCPUs (AMD EPYC).", "Our DFT code, HSE06 single point with band energies (20 atoms, 90 k-points, bands at 4 k-points): 3.0 min on 16 vCPUs (AMD EPYC).", "Our DFT code, r²SCAN single point with band energies (20 atoms, 96 k-points, bands at 4 k-points): 13 s on 4 vCPUs (AMD EPYC).", "Our DFT code, r²SCAN DFPT Γ-point phonons, permittivity and Born charges with their ground state (20 atoms, 120 k-points, further k-points of its own for the field's response): 73 s on 16 vCPUs (AMD EPYC).", "pydefect, finite-size charge corrections, 10 runs: 2 to 3 s each on 4 vCPUs (AMD EPYC), summing to 21 s.", "Its runs, timed or not, include those on the perfect crystal, and the semilocal search for the defect's structures."]}}